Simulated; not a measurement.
{"formula": "Rb2SiS3", "space_group": "C2/m", "property": "effective masses", "method": {"name": "r²SCAN+rVV10 without spin–orbit coupling or phonons, as the bare bands' conductivity masses, averaged over each edge's carriers at 300 K", "program": "The DFT code and BoltzTraP2 26.3.1", "known_error": "We have no test on bands as narrow as its holes', whose masses depend strongly on the functional, and whose real carriers often hop as small polarons, while in our tests the electrons' masses of 12 semiconductors were 8% off HSE06's."}, "notes": ["A carrier's mass is the harmonic mean over directions.", "The distance to the next band is the least at one k-point, among the states within 0.1 eV of the edge.", "Coordinates of k are in the reciprocal axes of the conventional cell.", "The remaining notes are on the crystal's structure and ground state.", "The gap in r²SCAN+rVV10 is typically 20 to 30% too narrow, by our tests."], "values": {"electron_mass_mₑ": 0.99, "electron_masses_by_direction_mₑ": {"at 26° from the normal to the ab plane": 0.68, "along b": 0.83, "at 26° from a": 2.8}, "electron_density_of_states_mass_mₑ": 1.2, "effective_density_of_conduction_states_at_300_K_per_cm3": 3.1e+19, "conduction_bottom_at": "zone-boundary point k = (1, 0, −0.5)", "distance_to_the_next_conduction_band_eV": 0.75, "hole_mass_mₑ": 4.5, "hole_masses_by_direction_mₑ": {"along b": 3.7, "at 4° from the normal to the bc plane": 4.7, "at 4° from c": 5.2}, "hole_density_of_states_mass_mₑ": 4.0, "effective_density_of_valence_states_at_300_K_per_cm3": 2e+20, "valence_top_at": "Γ", "distance_to_the_next_valence_band_eV": 0.0}, "structure": {"cell": {"a": 13.145, "b": 6.821, "c": 9.48, "beta": 124.97}, "sites": [["Rb", "4i", 0.0809, 0, 0.3615], ["Rb", "4i", 0.303, 0, 0.1868], ["Si", "4i", 0.3844, 0, 0.8207], ["S", "4g", 0, 0.2627, 0], ["S", "4i", 0.2106, 0, 0.7773], ["S", "4i", 0.389, 0, 0.6059]], "relaxed_in": "r²SCAN+rVV10", "starting_structure": "a measured one from the Crystallography Open Database"}, "ground_state": {"method": "r²SCAN+rVV10", "program": "dft", "energy_above_hull_meV_per_atom": 0, "magnetic_order": "none"}, "run_times": {"this_property": ["r²SCAN+rVV10 single point with band energies, 5 runs (12 atoms, 36 k-points): from 4 s (bands at 50 k-points) to 13 s (bands at 320 k-points) on 16 vCPUs (AMD EPYC), summing to 47 s.", "BoltzTraP2, band interpolation and Boltzmann transport (12 atoms, 5 bands, 490 irreducible k-points): 4 s on 4 vCPUs (Intel Xeon).", "Together these used 13 vCPU-minutes."]}}